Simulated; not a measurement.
{"formula": "BiSnSe", "space_group": "P3m1", "property": "Bader charges", "method": {"name": "r²SCAN+rVV10, with Bader's analysis of the density", "program": "our DFT code", "known_error": "In our tests on over 100 crystals, our DFT code's and VASP's mean charges of an element differed by 0.01 e in the median, and by about 0.3 e at most, in perchlorates, where our DFT code's match a calculation with all the electrons."}, "notes": ["Sites are numbered by element in the order of the structure's list, and are given only where an element's atoms differ by 0.05 e or more.", "A Bader charge is not an oxidation state: in a salt it's usually smaller, and in an alloy it also counts how the atoms share the space.", "Our own script averages the atoms' charges, and gives any maximum of the density on a bond between two like atoms of a non-metal or metalloid to those atoms.", "The values leave out spin–orbit coupling.", "The remaining notes are on the crystal's structure and ground state.", "Without spin–orbit coupling, the gap in r²SCAN+rVV10 of a compound of Pb, Bi or Po can be far wider than the real one, as it is in PbTe and Bi₂Te₃.", "With spin–orbit coupling a gap in r²SCAN+rVV10 is usually too narrow, so it needn't be nearer the real one than the gap without."], "values": {"mean_charges_e": {"Bi": 0.05, "Sn": 0.8, "Se": -0.86}, "charges_of_unlike_sites_e": {"Bi1": -0.2, "Bi2": 0.31, "Sn1": 0.88, "Sn2": 0.72}, "mean_basin_volumes_Å3": {"Bi": 33.4, "Sn": 25.5, "Se": 31.6}}, "structure": {"cell": {"a": 4.313, "c": 11.232}, "sites": [["Bi", "1a", 0, 0, 0], ["Bi", "1b", "1/3", "2/3", 0.1532], ["Sn", "1a", 0, 0, 0.486], ["Sn", "1c", "2/3", "1/3", 0.7963], ["Se", "1b", "1/3", "2/3", 0.6747], ["Se", "1c", "2/3", "1/3", 0.3633]], "relaxed_in": "r²SCAN+rVV10", "starting_structure": "a calculated one from the Alexandria database"}, "ground_state": {"method": "r²SCAN+rVV10", "program": "our DFT code", "energy_above_hull_meV_per_atom": 58, "magnetic_order": "none"}, "notes_on_the_results": {"notes": ["The remaining notes are on the crystal's structure and ground state.", "Spin–orbit coupling takes the ground state's density of states at the Fermi level from 0.00 to 0.05 per eV per atom."]}, "run_times": {"this_property": ["Our DFT code, r²SCAN+rVV10 single point with Bader charges (6 atoms, 243 k-points): 19 s on 4 vCPUs (AMD EPYC)."]}}